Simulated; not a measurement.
{"film": "porous organosilicate glass (SiCOH) with two methyl groups to three Si", "guest": "Ir", "charge": "0", "method": "Plane-wave PAW DFT in our DFT code, at Γ, in fixed periodic cells with one added atom of the guest. Many starts were proposed by a learned potential, and r²SCAN found every structure here, with a cutoff of 330 eV, coarse grids and a held total spin. Energies are single points at those structures, with a free spin and the program's search for lower electronic states, in r²SCAN, r²SCAN+rVV10 and PBEsol at 570 eV, and in HSE06 and DD-PBE0 at 510 eV. (The cutoffs are smooth, and the program's warnings quote their upper ends, 10% higher.) Another method may prefer another site, spin or path than r²SCAN's. DD-PBE0 is PBE0 with 1/ε∞ of exact exchange, here 0.54. A full shell with a wide gap was tested for a magnetic state only in r²SCAN. There is no spin–orbit coupling, and no thermal or zero-point term. A cell's highest filled and lowest empty Kohn–Sham levels are given where they lie at the guest, shifted for its images, which can put them outside the gap.", "cells": "The film is modelled by 5 periodic cells, with no surface, which were chosen from 12 for a low energy and a wide gap. Each was built from chosen groups, with no dangling bond, by Wooten, Winer and Weaire's bond switching on our own rough springs, at a chosen 1.12 g/cm³ and around a pore about 1 nm wide, so its chemistry is assumed, and a deposited film has more defects. The learned potential PET-MAD-S 1.6 then relaxed each, with or without a brief anneal, and kept whichever of 50 or more local disturbances lowered it, and r²SCAN+rVV10 relaxed it to zero stress. This record uses 3 of them.", "check_against_measurements": "This film and charge haven't been checked. In the method's main check, which it missed, singly charged ions' barriers in SiO₂ and As₂Se₃ were about a quarter too low. Six looser comparisons were from 56% too low to 31% too high, and four disputed or doubtful measurements were missed by factors of 2 to 9.", "known_errors": "Cells' barriers scatter by a median 21% of their mean. A missed chain leaves a barrier too high, and a missed site too low. Searched twice as hard from another seed, 11 barriers under 2.8 eV moved by a mean of 7% (37% at worst). Higher ones are usually too high: 11 moved by a mean of 12% (39% at worst), mostly downwards. The RPA, at r²SCAN's structures, differed from 113 full shells' barriers by a mean of 4%, and VASP's r²SCAN from 14 barriers by 1%. In cells four times as large, 9 barriers at charge +1 moved by a mean of 1.4%, and 3 other saddles weren't found again. Real films have rarer and deeper traps, and other defects, than a few small cells do.", "film_alone": {"atoms_in_a_cell": {"Si": 27, "C": 18, "O": 45, "H": 54}, "density_g_per_cm3": 1.29, "r²SCAN_permittivity_at_Γ_as_a_median_of_three_cells": {"static": 2.59, "optical": 1.85}, "gap_at_Γ_eV": {"r²SCAN": 6.39, "r²SCAN+rVV10": 6.26, "PBEsol": 5.65, "HSE06": 7.02, "DD-PBE0": 10.24}}, "definitions": "A cell's barrier is the highest top on the lowest chain of hops found that takes the guest from its lowest site to a site at least 10 Å away, and counts from the lowest site. The search, in r²SCAN, pulled the guest from the low sites in many directions, ran elastic bands between some of them, converged the saddles that mattered, and relaxed to both sides of each. The other methods were run only at the first site and r²SCAN's one or two highest tops, so they can miss their own highest. It's that atom's own barrier, with no field and no other defect. The charge is the whole cell's, and the barrier has no correction for its images. The film's strain energy is that of its atoms as they stand, with the guest taken away, over the untouched film. Its lasting change compares the last site with the first, each emptied and relaxed. Two of the film's atoms count as bonded up to 0.33 Å over their covalent radii's sum, unless both are Si, Ge, B or P and they share two or more N, O or C neighbours. A bond is listed as broken or made only if their distance also changes by over 0.5 Å, and a metal's contacts with metals, Si or Ge aren't listed.", "this_charge's_mean_energy_over_the_stablest_at_mid-gap_eV": {"r²SCAN": 0.0, "HSE06": 0.04}, "mean_barrier_eV": {"r²SCAN": 2.04, "r²SCAN+rVV10": 2.04, "PBEsol": 1.9, "HSE06": 2.01, "DD-PBE0": 2.13}, "methods_spread_percent_of_r²SCAN's": 11, "methods_agree_on_the_cells'_order": true, "rates": {"about": "log₁₀ of the rate a second of such a move, from each method's mean barrier, with an assumed prefactor of 10¹³ a second, no field, and the film and the charge unchanged. An error of 0.2 eV is 1.5 powers of ten at 400 °C.", "100 °C": {"r²SCAN": -14.6, "r²SCAN+rVV10": -14.6, "PBEsol": -12.7, "HSE06": -14.1, "DD-PBE0": -15.8, "r²SCAN's_slowest_and_fastest_cells": [-20.6, -7.4]}, "400 °C": {"r²SCAN": -2.3, "r²SCAN+rVV10": -2.3, "PBEsol": -1.2, "HSE06": -2.0, "DD-PBE0": -2.9, "r²SCAN's_slowest_and_fastest_cells": [-5.6, 1.7]}}, "by_cell": {"cell 1": {"search": "243 pulls (68 of them drawing together atoms of the film that had lost a bond) and 8 bands met 229 sites and 8 converged saddles, in 17,018 force calls, of which the last 4,513 gained little or nothing.", "barrier_eV": {"r²SCAN": 2.48, "r²SCAN+rVV10": 2.44, "PBEsol": 2.45, "HSE06": 2.53, "DD-PBE0": 2.66}, "r²SCAN": {"lowest_site": {"film's_bonds_changed": {"broken": {"Si–C": 1, "C–H": 1}}, "neighbours_Å": "H 1.54, C 2.08, C 2.13, H 2.21, Si 2.26, H 2.30", "guest's_Bader_charge_e": -0.2, "cell's_moment_μB": 1.0, "guest's_Hirshfeld_moment_μB": 0.55, "highest_filled_level": {"over_the_film's_valence_edge_eV": 2.47, "share_on_the_guest": 0.39}, "lowest_empty_level": {"over_the_film's_valence_edge_eV": 3.72, "share_on_the_guest": 0.47}, "film's_strain_energy_eV": 8.32, "atoms_within_3.6_Å_of_the_guest_xyz": "H -0.03 0.49 -1.46; C 1.80 1.04 -0.02; C -2.13 0.01 -0.18; H 0.06 -0.90 2.01; Si 0.45 -1.65 -1.48; H -0.38 0.89 2.08; H 2.49 0.38 0.52; C 0.15 0.06 2.58; H -2.37 -1.07 -0.21; H 1.67 1.97 0.56; H -2.53 0.41 0.76; H 2.22 1.27 -0.99; H 1.19 0.32 2.70; O -0.70 -1.77 -2.63; O 1.88 -1.43 -2.23; O 0.49 -3.14 -0.81; Si -2.83 0.91 -1.62; H 0.50 2.91 -1.68"}, "highest_top": {"distance_from_the_lowest_site_Å": 4.4, "film's_bonds_changed_since_then": {"broken": {"C–H": 1}, "made": {"C–H": 1}}, "neighbours_Å": "H 1.53, C 2.11, C 2.24, Si 2.39", "guest's_Bader_charge_e": -0.08, "cell's_moment_μB": 1.0, "guest's_Hirshfeld_moment_μB": 0.54, "highest_filled_level": {"over_the_film's_valence_edge_eV": 2.78, "share_on_the_guest": 0.42}, "lowest_empty_level": {"over_the_film's_valence_edge_eV": 4.06, "share_on_the_guest": 0.47}, "film's_strain_energy_eV": 9.21, "atoms_within_3.6_Å_of_the_guest_xyz": "H -1.25 -0.87 0.16; C -0.83 1.74 0.87; C -0.14 -0.70 2.12; Si -1.59 0.71 -1.64; H -0.36 1.87 1.85; H 0.57 -1.55 2.14; H 0.32 0.12 2.68; H -1.93 1.63 0.99; H -0.63 2.65 0.27; O -0.71 1.01 -2.96; O -2.55 -0.58 -1.93; H -1.96 -2.64 0.19"}, "hops": [{"top_eV": 1.56, "top_is": "the highest point of a pull or a band, as no saddle converged", "neighbours_at_the_top_Å": "H 1.53, H 2.04, C 2.07, H 2.23, C 2.51", "next_site_eV": 0.01, "neighbours_there_Å": "H 1.57, C 1.99, C 2.13, Si 2.29, O 2.55", "guest_moves_Å": 2.8, "film's_largest_move_Å": 3.6, "lesser_sites_passed": 2}, {"top_eV": 2.48, "top_is": "the highest point of a pull or a band, as no saddle converged", "neighbours_at_the_top_Å": "H 1.53, C 2.11, C 2.24, Si 2.39", "next_site_eV": 0.65, "neighbours_there_Å": "H 1.55, H 1.88, C 2.04, O 2.52", "guest_moves_Å": 3.4, "film's_largest_move_Å": 5.0, "lesser_sites_passed": 3}, {"top_eV": 2.2, "top_is": "the highest point of a pull or a band, as no saddle converged", "neighbours_at_the_top_Å": "H 1.85, H 1.98, H 2.09, Si 2.68", "next_site_eV": 0.62, "neighbours_there_Å": "C 1.98, Si 2.24", "guest_moves_Å": 1.2, "film's_largest_move_Å": 3.0, "lesser_sites_passed": 2}, {"top_eV": 1.94, "neighbours_at_the_top_Å": "H 1.71, H 1.92, H 2.31, Si 2.41", "next_site_eV": 0.8, "neighbours_there_Å": "H 1.55, H 1.91, C 2.04, O 2.52", "guest_moves_Å": 1.3, "film's_largest_move_Å": 3.5}, {"top_eV": 1.49, "top_is": "the highest point of a pull or a band, as no saddle converged", "neighbours_at_the_top_Å": "H 1.54, H 1.55, C 1.91, C 2.41, O 2.65", "next_site_eV": 0.35, "neighbours_there_Å": "H 1.53, H 1.53, C 2.11, C 2.12, O 2.45", "guest_moves_Å": 0.7, "film's_largest_move_Å": 1.9}, {"top_eV": 1.47, "top_is": "the highest point of a pull or a band, as no saddle converged", "neighbours_at_the_top_Å": "H 1.54, C 2.04, H 2.30, O 2.51", "next_site_eV": 0.87, "neighbours_there_Å": "H 1.54, H 1.91, C 2.02, H 2.10, O 2.59", "guest_moves_Å": 3.7, "film's_largest_move_Å": 4.5, "lesser_sites_passed": 4}], "film's_bonds_changed_at_the_end": {"broken": {"C–H": 2}, "made": {"Si–C": 1, "C–H": 2}}, "lasting_change_in_the_film_eV": -0.72}}, "cell 2": {"search": "540 pulls (153 of them drawing together atoms of the film that had lost a bond) and 10 bands met 378 sites and 31 converged saddles, in 30,372 force calls, of which the last 7,718 gained little or nothing.", "barrier_eV": {"r²SCAN": 1.51, "r²SCAN+rVV10": 1.55, "PBEsol": 1.41, "HSE06": 1.51, "DD-PBE0": 1.75}, "r²SCAN": {"lowest_site": {"film's_bonds_changed": {"broken": {"Si–C": 1, "C–H": 1}}, "neighbours_Å": "H 1.53, C 2.08, C 2.12, Si 2.27, O 2.48", "guest's_Bader_charge_e": -0.17, "cell's_moment_μB": 1.0, "guest's_Hirshfeld_moment_μB": 0.53, "highest_filled_level": {"over_the_film's_valence_edge_eV": 2.72, "share_on_the_guest": 0.4}, "lowest_empty_level": {"over_the_film's_valence_edge_eV": 3.89, "share_on_the_guest": 0.47}, "film's_strain_energy_eV": 8.54, "atoms_within_3.6_Å_of_the_guest_xyz": "H -0.07 -1.10 -1.07; C -1.75 0.60 -0.94; C 2.06 -0.37 -0.33; Si -0.23 -1.95 1.14; O -0.13 2.03 1.43; H -1.62 1.65 -1.20; H -2.56 0.51 -0.20; H 2.20 -0.74 -1.35; H 2.64 0.55 -0.24; H -2.03 0.03 -1.82; H 1.74 2.33 -1.05; O 1.30 -2.53 1.35; Si 2.61 -1.65 0.87; O -0.87 -1.74 2.62; O -2.05 0.63 2.56; O -1.10 -3.14 0.45; Si -1.57 2.15 2.29; Si 1.09 3.13 1.21"}, "highest_top": {"distance_from_the_lowest_site_Å": 3.6, "film's_bonds_changed_since_then": {"broken": {"Si–C": 1, "C–H": 1}, "made": {"C–H": 1}}, "neighbours_Å": "H 1.54, C 1.96, C 2.18, Si 2.36, Si 2.36", "guest's_Bader_charge_e": -0.45, "cell's_moment_μB": 1.0, "guest's_Hirshfeld_moment_μB": 0.24, "highest_filled_level": {"over_the_film's_valence_edge_eV": 2.6, "share_on_the_guest": 0.29}, "lowest_empty_level": {"over_the_film's_valence_edge_eV": 4.21, "share_on_the_guest": 0.23}, "film's_strain_energy_eV": 9.6, "atoms_within_3.6_Å_of_the_guest_xyz": "H -1.09 -0.23 -1.06; C 1.39 -1.25 -0.61; C -0.82 2.02 0.07; Si -0.49 -2.26 0.44; Si -0.73 0.83 2.09; H -0.31 2.19 -0.89; H 2.22 -1.49 0.04; O 0.87 0.71 2.48; H 1.45 -1.68 -1.61; H 2.35 1.45 -0.21; H -1.89 2.15 -0.10; H -0.49 2.81 0.74; O -2.08 -2.26 0.89; O -1.76 -0.32 2.66; O 0.39 -2.84 1.68; C 2.63 2.07 0.65; H -3.42 0.44 0.01; H -0.37 -1.48 -3.12; Si 2.43 1.19 2.26; O -0.50 -3.41 -0.70; Si -2.88 -1.18 1.80"}, "hops": [{"top_eV": 1.33, "neighbours_at_the_top_Å": "H 1.58, C 2.06, Si 2.26", "next_site_eV": 0.41, "neighbours_there_Å": "H 1.53, C 2.06, C 2.08, Si 2.28, H 2.30", "guest_moves_Å": 2.9, "film's_largest_move_Å": 4.3, "lesser_sites_passed": 4}, {"top_eV": 1.51, "neighbours_at_the_top_Å": "H 1.54, C 1.96, C 2.18, Si 2.36, Si 2.36", "next_site_eV": 0.15, "neighbours_there_Å": "H 1.59, C 2.01, C 2.08, Si 2.26", "guest_moves_Å": 2.5, "film's_largest_move_Å": 5.2, "lesser_sites_passed": 6}, {"top_eV": 1.12, "neighbours_at_the_top_Å": "H 1.55, H 1.96, C 2.04, O 2.43", "next_site_eV": 0.5, "neighbours_there_Å": "H 1.53, H 1.53, C 2.08, C 2.11, O 2.40", "guest_moves_Å": 4.0, "film's_largest_move_Å": 4.3, "lesser_sites_passed": 5}, {"top_eV": 1.4, "neighbours_at_the_top_Å": "H 1.54, H 1.61, C 2.07, H 2.27", "next_site_eV": 0.81, "neighbours_there_Å": "H 1.55, H 1.82, C 2.04, H 2.27, O 2.37", "guest_moves_Å": 0.9, "film's_largest_move_Å": 2.0}, {"top_eV": 1.33, "neighbours_at_the_top_Å": "H 1.53, C 2.04, H 2.21, O 2.46, O 2.57", "next_site_eV": 0.82, "neighbours_there_Å": "H 1.56, C 1.85, Si 2.23, O 2.34", "guest_moves_Å": 1.9, "film's_largest_move_Å": 3.9, "lesser_sites_passed": 4}, {"top_eV": 1.37, "neighbours_at_the_top_Å": "H 1.62, C 1.88, Si 2.23, O 2.28", "next_site_eV": 0.55, "neighbours_there_Å": "C 2.02, Si 2.23, O 2.49, O 2.55", "guest_moves_Å": 1.7, "film's_largest_move_Å": 2.3, "lesser_sites_passed": 1}], "film's_bonds_changed_at_the_end": {"broken": {"Si–C": 1}, "made": {"Si–C": 1, "C–H": 1}}, "lasting_change_in_the_film_eV": -1.02}}, "cell 3": {"search": "393 pulls (114 of them drawing together atoms of the film that had lost a bond) and 29 bands met 330 sites and 15 converged saddles, in 26,518 force calls, of which the last 4,630 gained little or nothing.", "barrier_eV": {"r²SCAN": 2.14, "r²SCAN+rVV10": 2.12, "PBEsol": 1.86, "HSE06": 2.0, "DD-PBE0": 1.99}, "r²SCAN": {"lowest_site": {"film's_bonds_changed": {"broken": {"Si–C": 1}}, "neighbours_Å": "C 1.99, Si 2.24, O 2.44", "guest's_Bader_charge_e": -0.42, "cell's_moment_μB": 1.0, "guest's_Hirshfeld_moment_μB": 0.92, "highest_filled_level": {"over_the_film's_valence_edge_eV": 2.47, "share_on_the_guest": 0.85}, "lowest_empty_level": {"over_the_film's_valence_edge_eV": 3.8, "share_on_the_guest": 0.81}, "film's_strain_energy_eV": 4.59, "atoms_within_3.6_Å_of_the_guest_xyz": "C -0.53 -0.92 1.69; Si 1.10 -1.81 -0.73; O -0.02 1.25 -2.10; H 0.37 -0.89 2.33; H -1.33 -0.35 2.16; H -0.81 -1.97 1.59; O -1.16 2.31 0.86; O 0.67 -2.07 -2.30; H 1.31 1.38 2.63; O -2.47 1.80 -1.36; O 0.79 -3.25 0.04; O 2.75 -1.78 -0.70; Si 1.48 1.84 -2.40; Si -1.59 1.39 -2.66; H -2.00 -1.02 -2.67; O 1.93 2.68 -1.10"}, "highest_top": {"distance_from_the_lowest_site_Å": 8.0, "film's_bonds_changed_since_then": {"broken": {"C–H": 2}, "made": {"Si–C": 1, "C–H": 2}}, "neighbours_Å": "H 1.58, C 2.29", "guest's_Bader_charge_e": 0.02, "cell's_moment_μB": 1.0, "guest's_Hirshfeld_moment_μB": 0.94, "highest_filled_level": {"over_the_film's_valence_edge_eV": 3.06, "share_on_the_guest": 0.66}, "lowest_empty_level": {"over_the_film's_valence_edge_eV": 4.23, "share_on_the_guest": 0.79}, "film's_strain_energy_eV": 1.92, "atoms_within_3.6_Å_of_the_guest_xyz": "H 0.88 1.26 0.36; C 0.81 0.99 1.72; C -0.81 -1.82 -1.13; H 0.41 0.15 2.32; H 0.24 -2.12 -1.04; H -1.37 -1.98 -0.20; H -2.39 0.60 1.01; O -0.81 1.07 -2.37; Si -1.45 -0.42 -2.29; H 1.90 0.93 1.84; H 2.50 -1.14 -1.18; H -1.24 -2.56 -1.82; O -0.13 3.33 -1.16; Si 0.18 2.56 2.47"}, "hops": [{"top_eV": 1.86, "top_is": "the highest point of a pull or a band, as no saddle converged", "neighbours_at_the_top_Å": "H 1.51, C 1.98, C 1.99, Si 2.90", "next_site_eV": 0.16, "neighbours_there_Å": "H 1.52, C 2.01, C 2.11, Si 2.32", "guest_moves_Å": 0.9, "film's_largest_move_Å": 3.4, "lesser_sites_passed": 1}, {"top_eV": 2.11, "neighbours_at_the_top_Å": "H 1.81, H 1.93, O 2.12", "next_site_eV": 0.41, "neighbours_there_Å": "H 1.53, H 1.54, C 2.13, C 2.13, H 2.24, O 2.53", "guest_moves_Å": 4.4, "film's_largest_move_Å": 5.0, "lesser_sites_passed": 6}, {"top_eV": 1.86, "top_is": "the highest point of a pull or a band, as no saddle converged", "neighbours_at_the_top_Å": "H 1.59, H 1.82, H 2.31, O 2.54", "next_site_eV": 0.56, "neighbours_there_Å": "H 1.56, H 1.98, C 2.04, O 2.40", "guest_moves_Å": 0.5, "film's_largest_move_Å": 2.4, "lesser_sites_passed": 1}, {"top_eV": 2.12, "top_is": "the highest point of a pull or a band, as no saddle converged", "neighbours_at_the_top_Å": "H 1.77, H 1.84, H 2.08, O 2.62", "next_site_eV": 0.55, "neighbours_there_Å": "H 1.54, H 1.98, C 2.03, H 2.05, H 2.23", "guest_moves_Å": 3.7, "film's_largest_move_Å": 3.6, "lesser_sites_passed": 1}, {"top_eV": 2.14, "top_is": "the highest point of a pull or a band, as no saddle converged", "neighbours_at_the_top_Å": "H 1.58, C 2.29", "next_site_eV": 0.59, "neighbours_there_Å": "H 1.55, C 1.99, H 2.01, H 2.27, O 2.42", "guest_moves_Å": 1.2, "film's_largest_move_Å": 2.8}, {"top_eV": 1.39, "top_is": "the highest point of a pull or a band, as no saddle converged", "neighbours_at_the_top_Å": "H 1.54, C 2.03, H 2.11", "next_site_eV": 1.15, "neighbours_there_Å": "H 1.55, C 2.03, O 2.49, O 2.66", "guest_moves_Å": 3.2, "film's_largest_move_Å": 3.4}], "film's_bonds_changed_at_the_end": {"broken": {"C–H": 3}, "made": {"Si–C": 1, "C–H": 2}}, "lasting_change_in_the_film_eV": 0.0}}}, "doubts": ["Some of these results are doubtful; see the notes after them."], "notes_on_the_results": {"doubts": ["The highest top in cell 1 is the highest point of a pull or a band, as no saddle converged, so it's rough.", "The highest top in cell 3 is the highest point of a pull or a band, as no saddle converged, so it's rough."]}, "run_times": ["further relaxations at one charge, in r²SCAN at the searches' cutoff, in our DFT code, 3 runs (145 atoms): 245 to 253 s each on one H100.", "a stretch of the search for hops, in r²SCAN at the searches' cutoff, in our DFT code, 10 runs (145 atoms): 451 to 4,346 s each on one H100.", "searches for saddles and their ends with a learned potential, and not DFT, 6 runs (145 atoms): 1,077 to 1,343 s each on one shared H100.", "single points in r²SCAN, with the search for lower states, in our DFT code, 11 runs (144 to 145 atoms): 108 to 2,007 s each on 8 vCPUs (AMD EPYC, AMD EPYC 9755, Intel Xeon, Intel Xeon 6975P-C).", "single points in r²SCAN, then r²SCAN+rVV10, then PBEsol, with the search for lower states, in our DFT code, 8 runs (145 atoms): 192 to 528 s each on 8 vCPUs (AMD EPYC, AMD EPYC 9755, Intel Xeon).", "single points in HSE06, then DD-PBE0, with the search for lower states, in our DFT code, 8 runs (145 atoms): 30 to 82 s each on one H100.", "relaxations of the film with the guest taken out, in r²SCAN at the searches' cutoff, in our DFT code, 3 runs (144 atoms): 422 to 1,010 s each on 4 vCPUs (AMD EPYC 9755, Intel Xeon).", "bands that could complete a lower chain, in r²SCAN at the searches' cutoff, in our DFT code (145 atoms): 186 s on one H100."]}